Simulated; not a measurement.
{"film": "amorphous In–Ga–Mg oxide (In:Ga:Mg = 1:1:1)", "defect": "one added H", "series": "Added H atoms in amorphous In–Ga–Mg oxide (In:Ga:Mg = 1:1:1), from site to site", "method": "Plane-wave PAW DFT in our DFT code, at the one k-point (¼, ¼, ¼) and at the film's own fixed lattice. r²SCAN found the structures, with the middle of a smooth cutoff at 330 eV in the searches and then at 540 eV. HSE06, DD-PBE0 and HISS are single points at those structures, at 510 eV. DD-PBE0 has 1/ε∞ = 0.3 of exact exchange, by the film's calculated ε∞, and HISS is a double range-separated hybrid. An even number of electrons was relaxed without spin, and then tested for a lower magnetic state in r²SCAN, but in the hybrids only at saddles with a narrow gap. \"HSE06, relaxed\" is no single point, but has each structure converged again in HSE06. At each charge DFT relaxed starting structures about the site, and for a full shell that stayed there a learned potential proposed more. The lowest form at the site was taken, which needn't be the lowest in the cell. Where hops were searched, it then settled, step by step, into any lower minimum that it reaches with its electrons kept, either over less than 0.2 eV or, if that minimum is no hop away, by a way no higher than its lowest hop. Values are for the settled form unless they say otherwise. H was searched throughout one sphere, of radius 3.5 Å about an O, so its forms lie at different places. At +1 it's a hydroxyl. At −1 it was searched as H⁻ on metal, and separately as a hydroxyl beside two electrons that metals trap within 4.2 Å of the H, and a level takes the lower of those in each method unless it says otherwise. That second search mostly began by drawing two metals together as the O between them made way, or by making room for a lone pair on any Sn, Sb or Ge. It had no learned potential, hops or settling, so how fast its form arises is unknown, and charge 0 wasn't started from it. A hop moves an O or H by over 1.5 Å to another site, or changes what an H is bonded to. It keeps any trapped electrons at every minimum and saddle on its way, and in r²SCAN has a barrier back of at least 0.15 eV. Its barrier is r²SCAN's highest saddle over the start, with no zero-point energy or correction for images. Where it has several, those within 0.1 eV of that one were tested too, and some lower ones, as where its prefactor is large. Its rate adds the waiting time over any of them that lengthens the wait by a quarter or more in some method. An untested one may still be the slowest. A rate is along that one way, and counts no time in any minimum but the start. A hop's end may fall further. A single hop may be undone, so these aren't the activation energies of diffusion. Climbing-image nudged elastic bands (NEBs) ran towards the likeliest neighbouring minima. A saddle was sought at each hump, and any that converged was relaxed down both sides, until saddles, or NEBs with no hump, joined the two ends, or a few rounds had run. The lowest hops found are given, with each sort of end in turn. Rates are from harmonic transition-state theory with quantum modes and no thermal expansion, times Skodje and Truhlar's tunnelling factor for a parabolic barrier. A prefactor is one saddle's rate divided by exp(−barrier/kT), so it includes the zero-point energy, which the barrier leaves out. Every method's rate has r²SCAN's prefactor, in which any other mode within 15 cm⁻¹ of zero counts as 15. The modes are the whole cell's, at the lower cutoff. Structures and charges are r²SCAN's. A metal counts as bonded to O and to H within 2.65 and 2.45 Å for In, 2.35 and 2.2 Å for Ga and 2.65 and 2.45 Å for Mg. A bond to O is broken or made if it passes that by 0.15 Å on both sides. Coordinates are in Å from the O, the vacant site, the H or the middle of two H.", "film's_making": "The film is modelled by 6 cubic and periodic cells of 154 atoms, with no surface and no hydrogen of their own. They're fully oxidised (In at +3, Ga at +3, Mg at +2), so no cation dopes them, and they have no carriers. A learned potential cooled each from a melt, at 30 K/ps from 1,900 to 700 K, at no pressure. Its cations began mixed at random, and cells so small can't show whether they would separate. r²SCAN relaxed the cells to zero pressure, though a cube keeps a shear stress, mostly of 1 to 2 GPa, and aged them: it put a vacancy (neutral, and +2) or a proton at each O, or a hydride beside each metal atom, relaxed, undid that and relaxed again, and kept forms that were over 0.04 eV lower with no O–O or metal–metal bond. A wider search can still find lower ones. A sputtered or ALD film isn't made so, and its structure may differ.", "known_errors": "A random sample of defects was repeated, across some tens of amorphous oxides of In or Sn with various other cations. At the same structures, 55 r²SCAN barriers differed in VASP by 0.04 eV (root mean square; 5% of their mean). Against the RPA at the same structures, 227 barriers differed by 14% of their mean in r²SCAN, 8% in HSE06, 7% in DD-PBE0 and 18% in HISS (root mean squares). On average r²SCAN's were 7% lower, and HISS's 7% higher. The following tests are of the same methods in amorphous In–Ga–Zn oxides, and not in this film. At 34 sites r²SCAN's search was repeated with twice the effort and another seed. Of their 50 lowest barriers, 37 stayed within 0.05 eV. The rest moved by a median of 24%, and three several-fold, mostly as the defect began in another form. At the full cutoff and with opposite finite differences, 12 hops' r²SCAN prefactors moved by 0.08 of a decade (root mean square; 20%), but the harmonic approximation itself wasn't tested. Converged again in cells eight times as large, in r²SCAN at the lower cutoff, 61 barriers moved by 0.10 eV (root mean square; 12% of their mean), and most where the defect rearranges the film widely. Nine more had saddles whose filled level lay over r²SCAN's conduction edge or within 0.3 eV of it, and at least four of those ionised. Even with their electrons kept at the defect, the nine fell by 25% on average (17% in HSE06 at those structures), and two by over 75%. ", "lab_check": "Nothing that this method gives for defects in this film has been checked against measurements. Against six measured amorphous oxides with Sn or Mg, HSE06's gaps were on average 31% too narrow, and HISS's and DD-PBE0's 12 and 15% off (root mean squares). What follows is of the same method in oxides of In, Ga and Zn alone. We found no measurement of single hops in a film, or of H⁻'s, so only H⁺'s long-range diffusion was tested. For H⁺ in crystalline In₂O₃, HSE06's diffusivity at 450 °C was 6 times the measured one, within our bar of 30 times, but its activation energy was 44% (0.21 eV) too high, which misses our bar of 25%. In amorphous InGaZnO₄, HSE06's diffusivity (a geometric mean of eight cells) was off from four measured ones by a factor of 12 (from the logarithms' root mean square), within the bar of 30, being about 12 times too low at 100 °C and 19 times too high at 400. Its activation energy was 54% (0.44 eV) over the slope through those four, which misses the bar of 25%, and the other methods' were 46 to 68% over. The search was widened after the first comparison, in which HSE06 had a factor of 14 and 61%. The four are from one study, by way of a later paper's figure, of films rich in H whose ratio we took to be 1:1:1, and don't lie on one line: deuterium's slope up to 200 °C is 0.89 eV, and H's from 300 °C is 1.29. In crystalline ZnO, where we set no bar as measured slopes disagree, HSE06's diffusivity at 300 °C was about 85 times two measured ones, which traps may lower. Models of films' anneals and transistors' drift that were built on like calculations have missed their tests against measurements.", "cell": {"atoms": "In22 Ga22 Mg22 O88", "side_Å": 12.42, "film's_density_g/cm³": 5.2}, "site": "cell 6, site 151, an O that was chosen at random, apart from its cell's others", "charges": [{"charge": "+1", "start": {"hydrogen_is": "a hydroxyl", "hydrogen": [{"nearest_O_Å": 0.979, "next_O_Å": 1.67, "between_those_O_Å": 2.57, "nearest_O's_metals": "Ga at 1.83 Å (4 O), Mg at 1.96 Å (5 O)", "Bader_charge_e": 0.64}]}, "search": "16 relaxations at neighbouring places, 34 NEBs and 39 saddles, after pooling with another search in this cell", "hops": [{"hop": "the proton moves to another O", "saddles_on_the_way": 2, "at_the_highest": "a rearrangement on the way", "H_moves_Å": [0.64], "film's_change": {"furthest_move": "Ga by 1.76 Å", "move_over_0.5_Å": "2 Ga, 2 Mg and 1 O", "bonds_broken": "3 Ga–O and 4 Mg–O", "bonds_made": "3 Ga–O and 1 Mg–O"}, "saddle": {"its_unstable_mode_moves_most": "Ga", "hydrogen": [{"nearest_O_Å": 0.987, "next_O_Å": 1.64, "between_those_O_Å": 2.45, "nearest_O's_metals": "Ga at 1.87 Å (4 O), Mg at 1.97 Å (6 O), Ga at 2.33 Å (5 O)", "Bader_charge_e": 0.62}], "moving_O's_metals": "Mg at 2.09 Å (5 O), In at 2.09 Å (6 O), In at 2.17 Å (6 O)", "atoms_within_3.5_Å_of_the_moving_O_xyz": "O 0.00 0.00 0.00; Mg 0.30 -0.32 2.04; In 1.61 1.27 -0.38; In -0.18 -1.60 -1.46; Ga -2.12 0.77 0.98; O -1.72 -0.74 2.01; Mg 2.19 -1.62 0.63; O 2.23 0.24 1.74; O -1.29 2.20 1.63; O 0.75 -2.27 1.90; O -3.05 0.27 -0.47; O 1.35 -0.94 -2.74; O 3.12 -0.34 -0.72; O 1.34 -2.91 -0.63; O 0.67 3.30 -0.28; O -1.90 -2.74 -0.75; O -1.95 -0.79 -2.72", "imaginary_wavenumber_cm⁻¹": 93}, "end": {"hydrogen_is": "a hydroxyl", "hydrogen": [{"nearest_O_Å": 0.986, "next_O_Å": 1.58, "between_those_O_Å": 2.51, "nearest_O's_metals": "Ga at 1.83 Å (4 O), Mg at 1.93 Å (6 O)", "Bader_charge_e": 0.63}]}, "end_over_the_start_eV": {"r²SCAN": 0.59, "HSE06": 0.52, "DD-PBE0": 0.5, "HISS": 0.46, "HSE06, relaxed": 0.5}, "barrier_eV": {"r²SCAN": 0.93, "HSE06": 0.95, "DD-PBE0": 0.96, "HISS": 1.02, "HSE06, relaxed": 0.94}, "barrier's_range_across_methods": {"eV": 0.1, "percent_of_their_mean": 10}, "zero-point_change_eV": 0.01, "other_saddles_that_slow_it": [{"over_r²SCAN's_highest_eV": {"r²SCAN": -0.03, "HSE06": -0.05, "DD-PBE0": -0.05, "HISS": -0.05}, "imaginary_wavenumber_cm⁻¹": 128, "zero-point_change_eV": -0.01, "prefactor_THz": {"100 °C": 2.9, "250 °C": 2.3, "400 °C": 2.0}}], "rates": {"100 °C": {"prefactor_THz": 3.4, "log10_of_the_rate_per_second": {"r²SCAN": -0.1, "HSE06": -0.4, "DD-PBE0": -0.6, "HISS": -1.4, "HSE06, relaxed": -0.3}, "range_in_decades": 1.2, "H's_rate_over_D's": 1.1}, "250 °C": {"prefactor_THz": 3.9, "log10_of_the_rate_per_second": {"r²SCAN": 3.4, "HSE06": 3.3, "DD-PBE0": 3.1, "HISS": 2.5, "HSE06, relaxed": 3.3}, "range_in_decades": 0.8, "H's_rate_over_D's": 1.1}, "400 °C": {"prefactor_THz": 4.1, "log10_of_the_rate_per_second": {"r²SCAN": 5.3, "HSE06": 5.3, "DD-PBE0": 5.1, "HISS": 4.7, "HSE06, relaxed": 5.3}, "range_in_decades": 0.6, "H's_rate_over_D's": 1.1}}, "notes": ["Its rates, and H's over D's (in r²SCAN), count the other saddle given too, while the barrier and the prefactor beside them are those of r²SCAN's highest alone. A height over it is from single points at both saddles, as the search left them, with spin tested only at a narrow gap. Relaxed HSE06 takes HSE06's."]}, {"hop": "the proton moves to another O", "saddles_on_the_way": 2, "H_moves_Å": [2.73], "film's_change": {"furthest_move": "Mg by 1.40 Å", "move_over_0.5_Å": "2 Mg, 1 Ga and 1 O", "bonds_broken": "1 Ga–O and 3 Mg–O", "bonds_made": "1 Ga–O and 2 Mg–O"}, "saddle": {"its_unstable_mode_moves_most": "Ga", "hydrogen": [{"nearest_O_Å": 1.084, "next_O_Å": 1.38, "between_those_O_Å": 2.45, "nearest_O's_metals": "Ga at 1.92 Å (5 O), Ga at 1.93 Å (4 O), Mg at 2.16 Å (6 O)", "Bader_charge_e": 0.62}], "atoms_within_3.5_Å_of_the_moving_H_xyz": "H 0.00 0.00 0.00; O 0.82 0.61 0.36; O -1.19 -0.55 -0.44; Ga 0.25 2.18 -0.62; Ga -1.82 -0.85 1.23; Mg -0.31 -1.92 -1.47; Ga 1.06 0.27 2.23; O -0.19 -1.34 2.14; O -0.03 1.52 -2.26; Ga -1.71 0.78 -2.41; O -1.18 2.82 0.27; Mg 2.93 0.99 0.11; O -2.12 0.61 2.26; O 0.66 -3.32 -0.39; Mg -1.25 2.44 2.18", "imaginary_wavenumber_cm⁻¹": 72}, "end": {"hydrogen_is": "a hydroxyl", "hydrogen": [{"nearest_O_Å": 0.997, "next_O_Å": 1.63, "between_those_O_Å": 2.59, "nearest_O's_metals": "Ga at 1.94 Å (5 O), Ga at 1.97 Å (4 O), Mg at 2.14 Å (6 O)", "Bader_charge_e": 0.63}]}, "end_over_the_start_eV": {"r²SCAN": 0.9, "HSE06": 0.93, "DD-PBE0": 0.95, "HISS": 1.0, "HSE06, relaxed": 0.93}, "barrier_eV": {"r²SCAN": 1.09, "HSE06": 1.15, "DD-PBE0": 1.17, "HISS": 1.26, "HSE06, relaxed": 1.13}, "barrier's_range_across_methods": {"eV": 0.17, "percent_of_their_mean": 15}, "zero-point_change_eV": -0.03, "other_saddles_that_slow_it": [{"over_r²SCAN's_highest_eV": {"r²SCAN": -0.05, "HSE06": -0.09, "DD-PBE0": -0.12, "HISS": -0.17}, "imaginary_wavenumber_cm⁻¹": 115, "zero-point_change_eV": 0.03, "prefactor_THz": {"100 °C": 0.79, "250 °C": 0.94, "400 °C": 1.0}}], "rates": {"100 °C": {"prefactor_THz": 1.6, "log10_of_the_rate_per_second": {"r²SCAN": -2.7, "HSE06": -3.3, "DD-PBE0": -3.7, "HISS": -4.9, "HSE06, relaxed": -3.2}, "range_in_decades": 2.2, "H's_rate_over_D's": 1.4}, "250 °C": {"prefactor_THz": 1.1, "log10_of_the_rate_per_second": {"r²SCAN": 1.4, "HSE06": 0.9, "DD-PBE0": 0.7, "HISS": -0.2, "HSE06, relaxed": 1.0}, "range_in_decades": 1.5, "H's_rate_over_D's": 1.3}, "400 °C": {"prefactor_THz": 0.86, "log10_of_the_rate_per_second": {"r²SCAN": 3.6, "HSE06": 3.3, "DD-PBE0": 3.1, "HISS": 2.4, "HSE06, relaxed": 3.4}, "range_in_decades": 1.2, "H's_rate_over_D's": 1.2}}, "notes": ["Its rates, and H's over D's (in r²SCAN), count the other saddle given too, while the barrier and the prefactor beside them are those of r²SCAN's highest alone. A height over it is from single points at both saddles, as the search left them, with spin tested only at a narrow gap. Relaxed HSE06 takes HSE06's."]}, {"hop": "the proton moves to another O", "saddles_on_the_way": 3, "H_moves_Å": [2.94], "film's_change": {"furthest_move": "Ga by 1.26 Å", "move_over_0.5_Å": "3 Ga, 2 Mg, 3 O and 1 In", "bonds_broken": "1 In–O, 4 Ga–O and 3 Mg–O", "bonds_made": "2 In–O, 3 Ga–O and 2 Mg–O"}, "saddle": {"its_unstable_mode_moves_most": "O", "hydrogen": [{"nearest_O_Å": 0.996, "next_O_Å": 1.79, "between_those_O_Å": 2.74, "nearest_O's_metals": "Ga at 1.90 Å (4 O), In at 2.20 Å (6 O), Mg at 2.63 Å (6 O)", "Bader_charge_e": 0.59}], "moving_O's_metals": "Ga at 1.80 Å (4 O), Mg at 1.94 Å (4 O)", "atoms_within_3.5_Å_of_the_moving_O_xyz": "O 0.00 0.00 0.00; H 0.69 -0.87 1.41; Ga -1.28 0.24 1.25; Mg 1.62 -0.80 -0.71; Ga -0.38 1.41 -2.15; O 1.28 -1.04 2.19; O 2.58 0.90 0.44; O -0.27 -0.27 -2.77; Ga 1.72 2.43 -0.27; O -1.90 -1.51 1.81; O -0.78 1.21 2.70; O 1.39 1.94 -1.98; O 0.28 3.19 0.55; O -3.00 0.89 1.05; O -1.91 2.16 -1.61; Ga 2.40 0.49 2.22", "imaginary_wavenumber_cm⁻¹": 96}, "end": {"hydrogen_is": "a hydroxyl", "hydrogen": [{"nearest_O_Å": 0.969, "next_O_Å": 2.09, "between_those_O_Å": 2.9, "nearest_O's_metals": "Ga at 1.91 Å (4 O), In at 2.20 Å (6 O)", "Bader_charge_e": 0.58}]}, "end_over_the_start_eV": {"r²SCAN": 0.85, "HSE06": 0.77, "DD-PBE0": 0.71, "HISS": 0.61, "HSE06, relaxed": 0.73}, "barrier_eV": {"r²SCAN": 1.19, "HSE06": 1.14, "DD-PBE0": 1.11, "HISS": 1.07, "HSE06, relaxed": 1.13}, "barrier's_range_across_methods": {"eV": 0.12, "percent_of_their_mean": 11}, "zero-point_change_eV": 0.06, "rates": {"100 °C": {"prefactor_THz": 0.32, "log10_of_the_rate_per_second": {"r²SCAN": -4.6, "HSE06": -3.9, "DD-PBE0": -3.5, "HISS": -3.0, "HSE06, relaxed": -3.8}, "range_in_decades": 1.6, "H's_rate_over_D's": 1.0}, "250 °C": {"prefactor_THz": 0.43, "log10_of_the_rate_per_second": {"r²SCAN": 0.2, "HSE06": 0.7, "DD-PBE0": 0.9, "HISS": 1.3, "HSE06, relaxed": 0.7}, "range_in_decades": 1.2, "H's_rate_over_D's": 1.0}, "400 °C": {"prefactor_THz": 0.49, "log10_of_the_rate_per_second": {"r²SCAN": 2.8, "HSE06": 3.2, "DD-PBE0": 3.4, "HISS": 3.7, "HSE06, relaxed": 3.2}, "range_in_decades": 0.9, "H's_rate_over_D's": 1.0}}}, {"hop": "the proton moves to another O", "saddles_on_the_way": 1, "H_moves_Å": [3.5], "film's_change": {"furthest_move": "Ga by 1.13 Å", "move_over_0.5_Å": "1 Ga, 1 Mg and 1 O", "bonds_broken": "1 Ga–O and 3 Mg–O", "bonds_made": "1 In–O, 1 Ga–O and 1 Mg–O"}, "saddle": {"its_unstable_mode_moves_most": "H", "hydrogen": [{"nearest_O_Å": 1.179, "next_O_Å": 1.33, "between_those_O_Å": 2.47, "nearest_O's_metals": "Ga at 1.95 Å (4 O), Ga at 1.98 Å (4 O), Mg at 2.01 Å (5 O)", "Bader_charge_e": 0.61}], "atoms_within_3.5_Å_of_the_moving_H_xyz": "H 0.00 0.00 0.00; O 0.34 1.10 0.27; O 0.03 -1.26 -0.41; Ga 2.02 0.68 -0.63; Ga -0.24 -0.47 -2.32; Ga -0.39 -2.10 1.17; Mg 0.39 1.05 2.28; O -0.53 -0.78 2.37; O -1.78 0.36 -1.88; O 1.50 0.23 -2.28; O 2.75 -0.80 0.22; Ga -0.32 2.88 -0.25; Mg 1.91 -2.52 -0.63; O -3.20 -0.58 1.15; O 1.40 -2.77 1.51; Ga 2.53 -1.27 2.02", "imaginary_wavenumber_cm⁻¹": 934}, "end": {"hydrogen_is": "a hydroxyl", "hydrogen": [{"nearest_O_Å": 0.988, "next_O_Å": 1.9, "between_those_O_Å": 2.82, "nearest_O's_metals": "Ga at 2.00 Å (4 O), Mg at 2.05 Å (5 O), Ga at 2.06 Å (4 O)", "Bader_charge_e": 0.61}]}, "end_over_the_start_eV": {"r²SCAN": 0.45, "HSE06": 0.4, "DD-PBE0": 0.38, "HISS": 0.33, "HSE06, relaxed": 0.39}, "barrier_eV": {"r²SCAN": 1.22, "HSE06": 1.2, "DD-PBE0": 1.19, "HISS": 1.18, "HSE06, relaxed": 1.2}, "barrier's_range_across_methods": {"eV": 0.04, "percent_of_their_mean": 3}, "zero-point_change_eV": -0.06, "rates": {"100 °C": {"prefactor_THz": 120.0, "log10_of_the_rate_per_second": {"r²SCAN": -2.4, "HSE06": -2.1, "DD-PBE0": -2.0, "HISS": -1.9, "HSE06, relaxed": -2.1}, "range_in_decades": 0.6, "H's_rate_over_D's": 4.0}, "250 °C": {"prefactor_THz": 48.0, "log10_of_the_rate_per_second": {"r²SCAN": 1.9, "HSE06": 2.1, "DD-PBE0": 2.2, "HISS": 2.3, "HSE06, relaxed": 2.1}, "range_in_decades": 0.4, "H's_rate_over_D's": 2.7}, "400 °C": {"prefactor_THz": 30.0, "log10_of_the_rate_per_second": {"r²SCAN": 4.3, "HSE06": 4.5, "DD-PBE0": 4.6, "HISS": 4.6, "HSE06, relaxed": 4.5}, "range_in_decades": 0.3, "H's_rate_over_D's": 2.2}}}]}, {"charge": "−1", "start": {"hydrogen_is": "H on metal", "hydrogen": [{"nearest_O_Å": 2.385, "its_metals": "In at 1.81 Å (4 O), Mg at 1.90 Å (3 O)", "Bader_charge_e": -0.56}]}, "search": "22 relaxations at neighbouring places, 15 NEBs and 17 saddles", "ionising": "It can give electrons to the conduction band, as it becomes a hydroxyl. In r²SCAN the lowest such way found has its top 1.09 eV over the start. That is only an upper bound, and has no rate, since the band lies well over its true edge at this k-point. That way is lower than any hop that was found at this charge, so in r²SCAN it would probably ionise first.", "hops": [{"hop": "H moves among the metals", "saddles_on_the_way": 1, "H_moves_Å": [4.95], "film's_change": {"furthest_move": "In by 1.23 Å", "move_over_0.5_Å": "1 In, 1 Mg and 3 O", "bonds_broken": "1 In–O, 1 Ga–O and 2 Mg–O", "bonds_made": "4 In–O, 1 Ga–O and 3 Mg–O"}, "saddle": {"its_unstable_mode_moves_most": "H", "hydrogen": [{"nearest_O_Å": 2.288, "its_metals": "In at 1.99 Å (4 O), In at 1.99 Å (5 O)", "Bader_charge_e": -0.46}], "atoms_within_3.5_Å_of_the_moving_H_xyz": "H 0.00 0.00 0.00; In -0.47 0.17 1.93; In -1.47 -0.92 -0.99; O 0.40 -0.79 -2.11; O -2.21 0.06 0.76; O 1.40 1.02 1.69; O -0.45 -2.68 -0.11; Mg 1.66 2.34 0.23; O 2.61 -1.26 -0.11; Ga 2.69 -0.18 1.32; Mg 1.39 -2.51 -0.92; In 1.34 1.13 -2.62; O 0.22 3.11 -0.91; O -1.55 2.71 1.17; O 2.70 1.56 -1.21; O -1.34 -1.94 2.45", "imaginary_wavenumber_cm⁻¹": 180}, "end": {"hydrogen_is": "H on metal", "hydrogen": [{"nearest_O_Å": 2.617, "its_metals": "In at 1.92 Å (6 O), Mg at 1.99 Å (4 O)", "Bader_charge_e": -0.6}]}, "end_over_the_start_eV": {"r²SCAN": -0.17, "HSE06": -0.05, "DD-PBE0": -0.01, "HISS": 0.08, "HSE06, relaxed": -0.05}, "barrier_eV": {"r²SCAN": 1.15, "HSE06": 1.3, "DD-PBE0": 1.37, "HISS": 1.52, "HSE06, relaxed": 1.29}, "barrier's_range_across_methods": {"eV": 0.36, "percent_of_their_mean": 27}, "zero-point_change_eV": -0.08, "rates": {"100 °C": {"prefactor_THz": 76.0, "log10_of_the_rate_per_second": {"r²SCAN": -1.7, "HSE06": -3.6, "DD-PBE0": -4.6, "HISS": -6.6, "HSE06, relaxed": -3.5}, "range_in_decades": 4.9, "H's_rate_over_D's": 1.5}, "250 °C": {"prefactor_THz": 51.0, "log10_of_the_rate_per_second": {"r²SCAN": 2.6, "HSE06": 1.2, "DD-PBE0": 0.6, "HISS": -0.9, "HSE06, relaxed": 1.3}, "range_in_decades": 3.5, "H's_rate_over_D's": 1.4}, "400 °C": {"prefactor_THz": 43.0, "log10_of_the_rate_per_second": {"r²SCAN": 5.0, "HSE06": 3.9, "DD-PBE0": 3.4, "HISS": 2.3, "HSE06, relaxed": 4.0}, "range_in_decades": 2.7, "H's_rate_over_D's": 1.3}}}, {"hop": "H moves among the metals", "saddles_on_the_way": 1, "H_moves_Å": [1.92], "film's_change": {"furthest_move": "Mg by 0.87 Å", "move_over_0.5_Å": "1 Mg, 4 O, 2 In and 1 Ga", "bonds_broken": "1 In–O and 1 Mg–O", "bonds_made": "2 In–O and 2 Mg–O"}, "saddle": {"its_unstable_mode_moves_most": "H", "hydrogen": [{"nearest_O_Å": 2.453, "its_metals": "Mg at 1.79 Å (3 O)", "Bader_charge_e": -0.66}], "atoms_within_3.5_Å_of_the_moving_H_xyz": "H 0.00 0.00 0.00; Mg -0.05 0.31 -1.76; Ga -0.33 -2.27 -0.48; O -1.76 -1.64 0.46; O 1.73 1.69 0.75; O 0.07 -1.63 -2.18; O -1.99 0.29 -1.93; O -0.11 0.09 2.92; O 1.16 -2.62 0.59; O 1.33 1.60 -2.09; Ga 1.22 1.31 2.45; O -2.83 0.91 0.74; Ga -3.09 -0.58 -0.46; Ga 1.37 2.79 -0.68; In -1.77 2.76 0.32; Mg -1.98 0.74 2.55", "imaginary_wavenumber_cm⁻¹": 378}, "end": {"hydrogen_is": "H on metal", "hydrogen": [{"nearest_O_Å": 2.433, "its_metals": "Ga at 1.64 Å (4 O), Mg at 2.09 Å (5 O)", "Bader_charge_e": -0.53}]}, "end_over_the_start_eV": {"r²SCAN": 0.73, "HSE06": 0.87, "DD-PBE0": 0.94, "HISS": 1.06, "HSE06, relaxed": 0.86}, "barrier_eV": {"r²SCAN": 1.24, "HSE06": 1.27, "DD-PBE0": 1.29, "HISS": 1.36, "HSE06, relaxed": 1.27}, "barrier's_range_across_methods": {"eV": 0.12, "percent_of_their_mean": 9}, "zero-point_change_eV": -0.06, "rates": {"100 °C": {"prefactor_THz": 64.0, "log10_of_the_rate_per_second": {"r²SCAN": -3.0, "HSE06": -3.4, "DD-PBE0": -3.6, "HISS": -4.6, "HSE06, relaxed": -3.4}, "range_in_decades": 1.6, "H's_rate_over_D's": 1.8}, "250 °C": {"prefactor_THz": 44.0, "log10_of_the_rate_per_second": {"r²SCAN": 1.7, "HSE06": 1.4, "DD-PBE0": 1.2, "HISS": 0.5, "HSE06, relaxed": 1.4}, "range_in_decades": 1.1, "H's_rate_over_D's": 1.5}, "400 °C": {"prefactor_THz": 38.0, "log10_of_the_rate_per_second": {"r²SCAN": 4.3, "HSE06": 4.1, "DD-PBE0": 3.9, "HISS": 3.4, "HSE06, relaxed": 4.1}, "range_in_decades": 0.9, "H's_rate_over_D's": 1.4}}}]}], "note_on_the_runs": "A run of rough relaxations has up to four, with the time of all and the steps of the longest.", "run_times": ["rough r²SCAN relaxations of a search, in our DFT code, 10 runs (155 atoms): 225 to 2,134 s each on 4 vCPUs (AMD EPYC, Intel Xeon).", "rough r²SCAN bands, with their saddles and descents, in our DFT code, 49 runs (155 atoms): 194 to 5,310 s each on 4 vCPUs (AMD EPYC, Intel Xeon).", "r²SCAN saddle search and single point, in our DFT code, 7 runs (155 atoms): 175 to 679 s each on 8 vCPUs (AMD EPYC, Intel Xeon).", "a rough r²SCAN saddle and its descents, in our DFT code (155 atoms): 360 s on 4 vCPUs (Intel Xeon).", "single points in HSE06, DD-PBE0, HISS, with the search for lower states, in our DFT code, 12 runs (155 atoms): 38 to 57 s each on one H100.", "HSE06 saddle search and single point, in our DFT code, 6 runs (155 atoms): 29 to 46 s each on one H100.", "r²SCAN relaxation and single point, in our DFT code, 6 runs (155 atoms): 143 to 607 s each on 8 vCPUs (AMD EPYC, Intel Xeon).", "HSE06 relaxation and single point, in our DFT code, 6 runs (155 atoms): 23 to 38 s each on one H100.", "the whole cell's rough r²SCAN force constants, by finite differences, in our DFT code, 11 runs (155 atoms): 149 to 221 s each on one H100.", "single points in r²SCAN, HSE06, DD-PBE0, HISS, with the search for lower states, in our DFT code, 6 runs (155 atoms): 37 to 50 s each on one H100."]}